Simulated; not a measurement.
{"formula": "CoPt", "space_group": "P4/mmm", "property": "relaxed structure and formation energy", "method": {"name": "r²SCAN", "program": "our DFT code", "known_error": "On magnetic metals in our tests, it missed measured formation enthalpies by 0.08 eV per atom and volumes by 2% on average."}, "notes": ["A learned potential took the relaxation's first steps, and DFT finished it. No distortion of lower symmetry was looked for, except any that an order of spins or orbitals brings, so the crystal may be unstable against one.", "The values with spin–orbit coupling rest on a further run, with no atom moved and the spins started along c. All the others leave it out. In our tests on six compounds, our DFT code and VASP differed by 0.01 eV per atom on average in the coupling's effect on the formation energy.", "The hull is built from a list of measured and predicted phases of these elements, in the same method. Most of those were relaxed by a learned potential and then loosely by DFT, which in a few left the potential's cell as it was.", "In our tests the cohesive energies of 22 transition metals missed by 0.4 eV per atom on average, and a compound carries its elements' errors in proportion.", "The states at the Fermi level are averaged over about 0.1 eV.", "The formation energy is relative to ferromagnetic fcc Co (lower in r²SCAN than its usual form) and fcc Pt.", "r²SCAN puts the magnetic metals Cr, Fe and Co too low in energy beside many of their compounds, so one that has been made can seem unstable, most of all where that element is among its competing phases. In our tests, the formation energies of CoSb, Co₂P, Zr₂Co, HfCo₂, FeGe, FeSi and Cr₃Si lay about 0.1 to 0.2 eV per atom above measured ones, but those of Pt's alloys with Cr or Fe (CrPt₃, FePt, FePt₃ and Fe₃Pt) lay about as far below.", "r²SCAN can give a metal moments that are too large, or that the real one lacks, and can choose the wrong order."], "structure": {"cell": {"a": 2.675, "c": 3.732}, "sites": [["Co", "1a", 0, 0, 0], ["Pt", "1d", 0.5, 0.5, 0.5]], "relaxed_in": "r²SCAN", "before_relaxation": {"source": "a measured one from the Crystallography Open Database", "space_group": "P4/mmm", "cell": {"a": 2.691, "c": 3.684}, "sites": [["Co", "1a", 0, 0, 0], ["Pt", "1d", 0.5, 0.5, 0.5]]}}, "values": {"formation_energy_eV_per_atom": -0.136, "energy_above_hull_meV_per_atom": 3, "cohesive_energy_eV_per_atom": 5.34, "band_gap_eV": 0.0, "states_at_fermi_level_per_eV_per_atom": 0.7, "unenhanced_sommerfeld_coefficient_mJ_per_K2_per_mol_of_atoms": 1.66, "density_g_per_cm3": 15.79, "volume_Å3_per_atom": 13.35, "magnetic_order": "ferromagnetic", "kind_of_order_is_decided_in_this_method": true, "net_moment_μB_per_formula_unit": 2.45, "formation_energy_with_spin_orbit_eV_per_atom": -0.126, "band_gap_with_spin_orbit_eV": 0.0, "states_at_fermi_level_with_spin_orbit_per_eV_per_atom": 0.72, "dimensions_of_bonding": 3, "is_polar": false, "nearest_neighbours_Å": {"Co–Pt": 2.66}, "neighbours": {"Co": "8 Pt at 2.66 Å and 4 Co at 2.68 Å [cuboctahedron]", "Pt": "8 Co at 2.66 Å and 4 Pt at 2.68 Å [cuboctahedron]"}, "lowest_mixture_of_other_formulas": [{"formula": "Co2Pt3", "space_group": "I4/mmm", "share_of_atoms": 0.714, "formation_energy_eV_per_atom": -0.147, "structure_is_from": "Alexandria"}, {"formula": "Co3Pt", "space_group": "P6_3/mmc", "share_of_atoms": 0.286, "formation_energy_eV_per_atom": -0.117, "structure_is_from": "the Materials Project"}], "energy_above_that_mixture_meV_per_atom": 3}, "measured": ["Measured at an unlisted temperature: a = 2.691 Å and c = 3.684 Å (Woolley et al., Journal of the Less-Common Metals 6, 461, 1964; COD 1525472). The relaxed volume is 0.1% larger.", "The measured enthalpy of formation is about −0.13 eV per atom, taken here to be of the form with space group P4/mmm (quoted by Karoui et al., arXiv:1204.5845, 2012).", "The measured magnetic order is ferromagnetic (quoted by Huth et al., Beilstein Journal of Nanotechnology, 2012).", "The measured net moment is 2.4 μB per formula unit (quoted by Shick and Mryasov, arXiv:cond-mat/0210157, 2002).", "The measured ordered moment of its Co atoms is 1.7 μB, on a powder (quoted by Galanakis et al., arXiv:cond-mat/0002110, 2000).", "The measured ordered moment of its Pt atoms is 0.3 μB (quoted by Paudyal et al., arXiv:cond-mat/0312215, 2003).", "The measured direction of the moments is along c, on an epitaxial film (quoted by Wiedwald et al., Beilstein Journal of Nanotechnology, 2010).", "The measured magnetocrystalline anisotropy constant is 4.9 MJ/m³ (quoted by Dannenberg et al., arXiv:0909.0420, 2009).", "The measured temperature of disordering is 1098 K (quoted by Karoui et al., Journal of Physics Condensed Matter, 2013).", "A measured enthalpy of formation is usually for about 298 K, and from the elements in their standard states. It includes zero-point motion and the heat that the compound and its elements take up from 0 K, which a calculated formation energy leaves out.", "A real order can be non-collinear, or repeat over a longer distance than any of the few arrangements that are calculated.", "A measured moment includes the orbital part, which a calculation without spin–orbit coupling leaves out.", "An ordered moment that is measured by neutrons includes the orbital part, and in an antiferromagnet is lowered by zero-point fluctuations of the spins, while a calculated one is the spin within a sphere.", "Measured on PtCo (phase not stated): band gap 0 eV (metallic, no gap).", "Measured on PtCo (phase not stated): density 15.7 g/cm³ (X-ray density).", "Measured on PtCo (phase not stated): density 15.74 g/cm³ (annealed, partially ordered).", "Measured: net moment 1.2 μB/atom.", "Measured: volume 13.34 Å³/atom (diffraction)."], "notes_on_the_results": {"notes": ["Learned potentials relaxed some other structures of this formula and put them higher, and DFT didn't calculate them. The nearest is in space group R-3m, and is estimated to lie about 80 meV per atom higher.", "The relaxed crystal is itself among the listed phases, one from the Materials Project, and the Materials Project or the COD lists a sample in its space group."]}, "run_times": {"relaxation_and_ground_state": ["Our DFT code, r²SCAN single point, 14 runs: from 3 s (2 atoms, 360 k-points, spin-polarised) to 23 s (4 atoms, 1,458 k-points, spin-polarised, light settings) on 4 vCPUs, summing to 2.8 min.", "Our DFT code, r²SCAN single point, 2 runs (8 atoms, spin-polarised, light settings): 22 s (896 k-points) and 32 s (700 k-points) on 16 vCPUs.", "Our DFT code, r²SCAN relaxation, 3 runs (spin-polarised): from 22 s (4 atoms, 726 k-points, 5 steps) to 52 s (2 atoms, 3,380 k-points, 6 steps) on 4 vCPUs, summing to 1.7 min.", "Our DFT code, r²SCAN relaxation, 2 runs (spin-polarised): 23 s (2 atoms, 7,776 k-points, 4 steps) and 35 s (4 atoms, 3,888 k-points, 5 steps) on 16 vCPUs.", "Our DFT code, r²SCAN single point with band energies (2 atoms, 7,776 k-points, bands at 643 k-points, spin-polarised): 44 s on 4 vCPUs (Intel Xeon).", "Our DFT code, r²SCAN single point with density of states (2 atoms, 5,324 k-points, spin-polarised): 24 s on 4 vCPUs (Intel Xeon 6975P-C).", "Our DFT code, r²SCAN+SOC single point with density of states (2 atoms, 5,324 k-points): 2.2 min on 4 vCPUs (Intel Xeon 6975P-C).", "Together these used 61 vCPU-minutes."]}}